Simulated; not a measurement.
{"formula": "Y5AuGa2", "space_group": "I4/mcm", "property": "optical response and colour of a metal", "method": {"name": "r²SCAN", "program": "dft", "known_error": "In our tests on 21 metals, its reflectance near 633 nm missed the measured one by 4 percentage points in the median, but by 19 to 28 in copper, TiN and AuAl₂, and in an earlier test by 38 in VN."}, "notes": ["The spectrum is that of independent particles, without local fields or spin–orbit coupling. The free electrons' damping isn't calculated, but taken as 0.1 eV. The transitions between bands are smeared by 0.1 eV, and their lifetimes, which would smooth peaks and dips, are left out.", "A reflectance is a flat surface's at normal incidence, and the colour is that of its mirror reflection in daylight. They and ε are means over polarisations. The film is free-standing and has that mean ε, and the sunlight is AM1.5G. The sphere is far smaller than the wavelength, and a value for a range is a mean over photon energy.", "The lowest plasmon is taken as the first energy at which ε₁ rises through zero with an ε₂ under 2, or under 5 if that zero is sharp. The strongest peak of energy loss can lie far higher. Over 8 eV ε₁ often grazes zero, so the plasmon can be many eV wide, and another zero could have counted. Its energy hasn't been tested against measurement."], "structure": {"cell": {"a": 7.503, "c": 14.653}, "sites": [["Y", "4c", 0, 0, 0], ["Y", "16l", 0.1723, 0.6723, 0.1464], ["Au", "4a", 0, 0, 0.25], ["Ga", "8h", 0.3795, 0.8795, 0]], "relaxed_in": "r²SCAN", "starting_structure": "a calculated one from the Alexandria database"}, "values": {"unscreened_plasma_energy_of_free_electrons_eV": 1.8, "least_unscreened_plasma_energy_over_polarisations_eV": 1.5, "polarisation_of_plasmon_and_onset": "across c", "lowest_plasmon_eV": 13.19, "interband_onset_eV": null, "reflectance_percent": {"450 nm": 37, "550 nm": 54, "633 nm": 62, "650 nm": 62}, "permittivity_at_633_nm": {"ε1": -7.6, "ε2": 13}, "interband_ε2": {"0.5 eV": 72, "0.75 eV": 45, "1 eV": 36, "1.25 eV": 28, "1.5 eV": 26, "2 eV": 12, "3 eV": 6.8, "5 eV": 8.7}, "plasmonic_quality_−ε1/ε2_at_633_nm": 0.58, "colour_CIELAB": {"L*": 79, "a*": 2, "b*": 18, "C*": 18}, "sunlight_absorbed_by_an_opaque_piece_percent": 43, "daylight_through_a_10_nm_film_percent": 43, "width_of_hyperbolic_range_eV": 0.0, "absorption_of_a_small_sphere_in_water_um2_per_um3": {"400 to 700 nm": 29, "700 to 1350 nm": 5.2}, "mean_interband_ε2_from_800_to_2500_nm": 39}, "ground_state": {"method": "r²SCAN", "program": "dft", "energy_above_hull_meV_per_atom": 36, "magnetic_order": "none"}, "notes_on_the_results": {"notes": ["The free electrons' plasma energy is 1.80 eV (1.9 across c and 1.5 along c). The plasmon is given for light polarised across c, where the crystal conducts best. That polarisation's ε₁ first rises through zero at 3.13 eV, but with an ε₂ of 5.8 that is too damped to count as a plasmon. The lowest zero that is sharp, or has little loss, is the plasmon at 13.19 eV.", "Up to 8 eV, the mean ε₂ of the transitions between bands has a local peak of 9.2 at 5.4 eV. For light polarised across c, the ε₂ of the transitions between bands is already over 1 at 0.3 eV, the lowest energy that is looked at, so no onset is given. A clear window, in which it stays under 1 just above the plasmon, is looked for only where the plasmon lies under 5 eV.", "At 633 nm, depending on the polarisation, it reflects 64% across c and 56% along c, a contrast of 9 points by the unrounded values.", "The absorption of a small sphere of it in water has no strong, clear peak between 0.5 and 5 eV. The sphere's plasmon needs ε₁ near −3.5 and a small ε₂.", "From 0.51 eV to 1.61 eV, ε₁ is negative for one polarisation and positive for another, and that is the widest of several such stretches. But to count as hyperbolic it has to be larger in size than ε₂ in both, and no such range is 0.05 eV wide. Within that stretch it comes nearest at 1.12 eV, where ε is −9.0 + 31i across c and 7.6 + 26i along c."]}, "run_times": {"this_property": ["r²SCAN single point with independent-particle optics (16 atoms, 147 k-points, 266 bands, k·p interpolation between the k-points): 1.7 min on 4 vCPUs (AMD EPYC)."]}}